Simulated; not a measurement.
{"formula": "Sr2B5O9Cl", "space_group": "Pnn2", "property": "band gap under pressure", "method": {"name": "r²SCAN, from cells of slightly less and more volume with the shape and atoms relaxed, at 0 K", "program": "dft", "known_error": "In our tests of r²SCAN on nine mostly stiff crystals without moments, the gap's dE/d ln V was on average 1.0 eV from the measured one and its dE/dP 7 meV per GPa, though a soft crystal's error per GPa can be many times that."}, "notes": ["The remaining notes are on the crystal's structure and ground state.", "The gap in r²SCAN is typically 20 to 30% too narrow, by our tests."], "caution": "Some of these results are doubtful; see the notes after them.", "values": {"gap_slope_with_pressure_meV_per_GPa": null, "gap_slope_with_log_volume_eV": null, "least_direct_gap_slope_with_log_volume_eV": null, "hydrostatic_bulk_modulus_GPa": 71.8}, "structure": {"cell": {"a": 11.324, "b": 11.422, "c": 6.5}, "sites": [["Sr", "4c", 0.0468, 0.2476, 0], ["Sr", "4c", 0.2411, 0.4727, 0.3375], ["B", "4c", 0.0045, 0.7495, 0.4664], ["B", "4c", 0.1765, 0.7267, 0.6942], ["B", "4c", 0.2044, 0.8122, 0.3417], ["B", "4c", 0.2174, 0.2058, 0.5244], ["B", "4c", 0.2354, 0.0357, 0.3011], ["O", "4c", 0.0483, 0.7172, 0.6524], ["O", "4c", 0.0765, 0.7894, 0.313], ["O", "4c", 0.1128, 0.2633, 0.4213], ["O", "4c", 0.1826, 0.7548, 0.912], ["O", "4c", 0.2096, 0.076, 0.4925], ["O", "4c", 0.2236, 0.2202, 0.7451], ["O", "4c", 0.2316, 0.8165, 0.5631], ["O", "4c", 0.2346, 0.6135, 0.6467], ["O", "4c", 0.2349, 0.9224, 0.2398], ["Cl", "2a", 0, 0, 0.895], ["Cl", "2b", 0, 0.5, 0.1438]], "relaxed_in": "r²SCAN", "starting_structure": "a measured one from the Crystallography Open Database"}, "ground_state": {"method": "r²SCAN", "program": "dft", "energy_above_hull_meV_per_atom": 0, "band_gap_eV": 6.03, "magnetic_order": "none"}, "notes_on_the_results": {"notes": ["With 2% less and more volume (steps of 0.02 in ln V), and the shape and atoms relaxed, the pressure changes by +1.51 and −1.36 GPa, which is a bulk modulus of 71.8 GPa. Each 1% of volume changes a by 0.42%, b by 0.41% and c by 0.17%.", "The r²SCAN gap changes by +117 meV when squeezed and by −159 meV when stretched. Those make no single slope. The squeezed side alone gives a dE/d ln V of −5.83 eV and the stretched side −7.97, and neither counts as a result.", "The least direct gap changes by +103 meV when squeezed and by −128 meV when stretched. Those make no single slope. The squeezed side alone gives a dE/d ln V of −5.14 eV and the stretched side −6.40, and neither counts as a result."]}, "run_times": {"this_property": ["r²SCAN relaxation in a fixed cell, 6 runs (68 atoms, 54 k-points): from 99 s (3 steps) to 4.5 min (6 steps) on 16 vCPUs (Intel Xeon), summing to 17 min.", "r²SCAN single point with band energies, 3 runs (68 atoms, 12 k-points, bands at 19 k-points): 19 to 37 s each on 16 vCPUs (Intel Xeon), summing to 82 s.", "Together these used 4.8 vCPU-hours."]}}